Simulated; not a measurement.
{"material": "amorphous Mg₀.₇La₀.₃O₁.₁₅ on 4H-SiC", "family": "amorphous insulators on GaN and silicon carbide", "design": {"channel": "4H-SiC", "host": "Mg", "guest": "La", "share": 0.3, "nitrogen": 0}, "what": "one cell of amorphous Mg₀.₇La₀.₃O₁.₁₅", "formula": "La16Mg37O61", "method": "Quenched from the melt with the learned potential PET-MAD, which also gave the vibrations, and relaxed with its cell in r²SCAN (our DFT code). The gap with vibrations is from one snapshot, so its difference from the gap at rest is noisy. A gap is at Γ. It passes over one filled level for every 20 anions, and up to as many empty ones that are spread over fewer than ten atoms. The optical permittivity is from r²SCAN in VASP.", "check_against_measurements": {"summary": "Barriers for holes were compared with 18 photoemission values from three groups, mostly of simple oxides on GaN. A change of insulator within one group's values was 0.63 eV off, against 1.03 eV for predicting no change, but among the metal oxides alone it was hardly better than predicting no change. Barriers for electrons failed the same check (1.6 eV off, no better than no change), and oxynitrides, the interface's own dipole and the other properties are unchecked.", "properties": {"barrier for holes": {"bar": "missed, with an error in a change of 0.63 eV, where 0.5 was allowed and predicting no change gives 1.03", "least_change_taken_as_resolved": "0.65 eV"}}, "failed": {"barrier for electrons": "an error in a change of 1.63 eV, against a bar of 0.50 and 1.60 for predicting no change"}}, "known_limit": "Against 12 measured cases on GaN and SiC, ten of this method's conduction edges were within about 0.8 eV, as often high as low. MgO's was about 3 eV too low, and that of an oxide of Al and Ti 1.5 eV too high. So a change in the barrier for electrons between insulators was no better than predicting none.", "caveats": ["By our own rule, a cell is partly crystallised if its cations' strongest Bragg peak is over half a perfect crystal's. Glassy ones have 0.15 to 0.4 of it, and some lie between.", "The hybrid's gaps of these glasses can miss those of real films by about 2 eV either way. Silica's is 9.9 eV against a measured 8.9 (Afanas'ev and Stesmans, 2000), and MgO's barriers on GaN are 2.3 eV for holes and 0.1 for electrons, against a measured 1.2 and 2.8 (Supardan and colleagues, 2019)."], "quench_ps": 13.8, "partly_crystallised": false, "density_g_cm3": 4.261, "optical_permittivity_zz": 3.371, "gap_ev": {"r2scan": 3.656, "hse06": 4.597, "dielectric_dependent_pbe0": 5.74, "dielectric_dependent_pbe0_with_vibrations": 5.467}, "cations": {"La": {"anions_around": 6.688, "median_bond_angstrom": 2.482}, "Mg": {"anions_around": 4.324, "median_bond_angstrom": 2.0}}, "largest_force_left_ev_angstrom": 0.016, "structure_from_learned_potential": {"lattice_angstrom": [[11.686, 0.0, 0.0], [0.0, 11.686, 0.0], [0.0, 0.0, 11.686]], "sites_fractional": [["Mg", 0.2468, 0.3134, 0.4568], ["La", 0.5263, 0.3953, 0.2778], ["La", 0.2005, 0.8841, 0.4243], ["La", 0.8953, 0.9286, 0.4395], ["Mg", 0.3625, 0.9114, 0.0604], ["O", 0.3927, 0.9597, 0.8409], ["O", 0.2555, 0.2546, 0.6187], ["O", 0.313, 0.9153, 0.2284], ["Mg", 0.1159, 0.7501, 0.6773], ["Mg", 0.1575, 0.9649, 0.1643], ["O", 0.5814, 0.8074, 0.2493], ["O", 0.3711, 0.2383, 0.8801], ["La", 0.9794, 0.4577, 0.7512], ["O", 0.1736, 0.1028, 0.799], ["O", 0.2058, 0.5985, 0.0809], ["O", 0.8365, 0.0378, 0.2744], ["O", 0.4068, 0.7738, 0.4715], ["O", 0.543, 0.8819, 0.6664], ["O", 0.055, 0.8407, 0.5513], ["La", 0.8941, 0.8865, 0.1362], ["O", 0.697, 0.9265, 0.0434], ["Mg", 0.4443, 0.4002, 0.5368], ["La", 0.2974, 0.5371, 0.7236], ["La", 0.0727, 0.5244, 0.4447], ["Mg", 0.728, 0.2179, 0.7494], ["Mg", 0.597, 0.0578, 0.0889], ["Mg", 0.4816, 0.2702, 0.758], ["O", 0.8118, 0.6917, 0.0881], ["Mg", 0.5224, 0.0224, 0.7621], ["La", 0.6123, 0.1548, 0.4594], ["O", 0.9655, 0.3759, 0.5609], ["Mg", 0.3249, 0.0875, 0.9321], ["Mg", 0.4463, 0.8675, 0.3241], ["O", 0.4541, 0.4204, 0.6983], ["O", 0.994, 0.0864, 0.5819], ["O", 0.6901, 0.0528, 0.7821], ["O", 0.4153, 0.2672, 0.4241], ["Mg", 0.1576, 0.1161, 0.6054], ["O", 0.7979, 0.5761, 0.7906], ["Mg", 0.8471, 0.6431, 0.2868], ["O", 0.2096, 0.1335, 0.4315], ["Mg", 0.6959, 0.9503, 0.6409], ["O", 0.0887, 0.5908, 0.6461], ["Mg", 0.2335, 0.2613, 0.7842], ["Mg", 0.6564, 0.772, 0.0913], ["O", 0.5726, 0.4082, 0.0734], ["O", 0.9881, 0.5607, 0.2473], ["O", 0.1676, 0.1437, 0.1806], ["O", 0.209, 0.9669, 0.0002], ["Mg", 0.1146, 0.6628, 0.2068], ["Mg", 0.7626, 0.1779, 0.2158], ["O", 0.3685, 0.7661, 0.9871], ["O", 0.5942, 0.6383, 0.0126], ["O", 0.4353, 0.0134, 0.4209], ["O", 0.6537, 0.6811, 0.513], ["O", 0.8833, 0.5952, 0.457], ["Mg", 0.36, 0.1376, 0.5347], ["Mg", 0.9835, 0.9437, 0.6734], ["O", 0.7057, 0.5475, 0.2737], ["Mg", 0.1923, 0.3187, 0.1766], ["O", 0.6988, 0.9775, 0.4734], ["O", 0.0774, 0.8095, 0.1249], ["O", 0.3858, 0.4948, 0.9243], ["O", 0.9111, 0.2642, 0.1923], ["O", 0.1613, 0.4071, 0.8212], ["Mg", 0.6982, 0.5365, 0.1062], ["Mg", 0.689, 0.3221, 0.9931], ["O", 0.4548, 0.5854, 0.2954], ["La", 0.1593, 0.7514, 0.953], ["Mg", 0.0811, 0.0081, 0.9007], ["Mg", 0.1446, 0.484, 0.9728], ["O", 0.3582, 0.3222, 0.1592], ["O", 0.4954, 0.1422, 0.6448], ["O", 0.0776, 0.8799, 0.7929], ["Mg", 0.9462, 0.4278, 0.1584], ["O", 0.5861, 0.4369, 0.4692], ["O", 0.5993, 0.0828, 0.2524], ["La", 0.3675, 0.1248, 0.2547], ["Mg", 0.4185, 0.7895, 0.8243], ["Mg", 0.5232, 0.7269, 0.5967], ["Mg", 0.6832, 0.9388, 0.3033], ["O", 0.2998, 0.4875, 0.5051], ["O", 0.6959, 0.2868, 0.3239], ["O", 0.8384, 0.8731, 0.6455], ["Mg", 0.8651, 0.5985, 0.9535], ["O", 0.7535, 0.2365, 0.5821], ["O", 0.8921, 0.2607, 0.7926], ["O", 0.8204, 0.4395, 0.0273], ["O", 0.4813, 0.6567, 0.7397], ["O", 0.0273, 0.5938, 0.9105], ["O", 0.7306, 0.167, 0.0383], ["La", 0.9463, 0.2332, 0.9956], ["La", 0.5855, 0.5231, 0.8352], ["La", 0.4078, 0.604, 0.0897], ["Mg", 0.6013, 0.6605, 0.3501], ["O", 0.4339, 0.062, 0.0644], ["O", 0.6251, 0.314, 0.8384], ["O", 0.2763, 0.9863, 0.6001], ["O", 0.8199, 0.8083, 0.3062], ["O", 0.2639, 0.7558, 0.7552], ["O", 0.1891, 0.6818, 0.3579], ["O", 0.1368, 0.3516, 0.3352], ["La", 0.0363, 0.1675, 0.3287], ["La", 0.7714, 0.416, 0.4526], ["O", 0.0598, 0.9593, 0.3087], ["Mg", 0.4201, 0.3451, 0.0023], ["La", 0.8131, 0.6818, 0.6162], ["Mg", 0.4259, 0.9229, 0.558], ["Mg", 0.3383, 0.6235, 0.4077], ["Mg", 0.7668, 0.029, 0.9299], ["Mg", 0.9159, 0.2277, 0.6223], ["Mg", 0.2468, 0.94, 0.7564], ["O", 0.078, 0.368, 0.0655], ["O", 0.9337, 0.0302, 0.9705]]}, "structure_after_r2scan": {"lattice_angstrom": [[11.875, -0.204, -0.144], [-0.204, 11.739, -0.175], [-0.144, -0.175, 11.464]], "sites_fractional": [["Mg", 0.2513, 0.3171, 0.4614], ["La", 0.5306, 0.3991, 0.2791], ["La", 0.1967, 0.882, 0.4204], ["La", 0.8917, 0.9323, 0.4422], ["Mg", 0.364, 0.915, 0.0602], ["O", 0.3937, 0.9643, 0.8418], ["O", 0.2587, 0.2537, 0.6228], ["O", 0.3105, 0.9173, 0.2282], ["Mg", 0.1174, 0.7478, 0.6703], ["Mg", 0.1569, 0.9626, 0.161], ["O", 0.5743, 0.8064, 0.2439], ["O", 0.3707, 0.2391, 0.8815], ["La", 0.9808, 0.4574, 0.7468], ["O", 0.1701, 0.102, 0.8012], ["O", 0.2097, 0.6014, 0.0824], ["O", 0.8397, 0.0386, 0.2749], ["O", 0.4044, 0.7807, 0.4694], ["O", 0.5389, 0.8837, 0.6721], ["O", 0.049, 0.8367, 0.5478], ["La", 0.8967, 0.8805, 0.1362], ["O", 0.6959, 0.9264, 0.0461], ["Mg", 0.4531, 0.4089, 0.5366], ["La", 0.2998, 0.535, 0.7235], ["La", 0.0729, 0.522, 0.4415], ["Mg", 0.7274, 0.2184, 0.7492], ["Mg", 0.5963, 0.0564, 0.0888], ["Mg", 0.4778, 0.2689, 0.7575], ["O", 0.8098, 0.6942, 0.0816], ["Mg", 0.5254, 0.0263, 0.7681], ["La", 0.6086, 0.1491, 0.4571], ["O", 0.9698, 0.3648, 0.5539], ["Mg", 0.3262, 0.09, 0.9339], ["Mg", 0.4473, 0.8748, 0.3247], ["O", 0.454, 0.4185, 0.7013], ["O", 0.9965, 0.0827, 0.5804], ["O", 0.6909, 0.0544, 0.7845], ["O", 0.4167, 0.2712, 0.4259], ["Mg", 0.1594, 0.1143, 0.6058], ["O", 0.7981, 0.5727, 0.7861], ["Mg", 0.8462, 0.6408, 0.2944], ["O", 0.212, 0.1333, 0.4278], ["Mg", 0.6937, 0.9462, 0.6424], ["O", 0.0934, 0.5866, 0.6437], ["Mg", 0.2316, 0.2624, 0.7896], ["Mg", 0.6561, 0.7714, 0.0876], ["O", 0.5735, 0.4067, 0.0735], ["O", 0.9846, 0.5644, 0.2466], ["O", 0.1631, 0.1434, 0.1739], ["O", 0.2127, 0.9633, 0.9975], ["Mg", 0.113, 0.6631, 0.2034], ["Mg", 0.7656, 0.1761, 0.2175], ["O", 0.372, 0.769, 0.9848], ["O", 0.5933, 0.6347, 0.0096], ["O", 0.4321, 0.019, 0.4243], ["O", 0.6517, 0.6975, 0.5128], ["O", 0.8833, 0.5881, 0.4617], ["Mg", 0.359, 0.1404, 0.5358], ["Mg", 0.9864, 0.9406, 0.6756], ["O", 0.7019, 0.5515, 0.2726], ["Mg", 0.1917, 0.3199, 0.1762], ["O", 0.6971, 0.9762, 0.4733], ["O", 0.0758, 0.8065, 0.1193], ["O", 0.3835, 0.4938, 0.9267], ["O", 0.9108, 0.2683, 0.1989], ["O", 0.1592, 0.407, 0.8194], ["Mg", 0.6983, 0.5386, 0.1033], ["Mg", 0.6876, 0.3205, 0.9947], ["O", 0.4559, 0.5842, 0.2993], ["La", 0.1642, 0.7491, 0.9489], ["Mg", 0.0819, 0.0055, 0.9046], ["Mg", 0.1442, 0.4834, 0.9743], ["O", 0.356, 0.3232, 0.1611], ["O", 0.4934, 0.1375, 0.6469], ["O", 0.0793, 0.8742, 0.7934], ["Mg", 0.9445, 0.4285, 0.1557], ["O", 0.598, 0.4399, 0.4793], ["O", 0.6023, 0.0741, 0.2554], ["La", 0.3607, 0.1302, 0.2555], ["Mg", 0.4204, 0.7939, 0.8198], ["Mg", 0.5197, 0.7315, 0.5942], ["Mg", 0.685, 0.9353, 0.2978], ["O", 0.3075, 0.4909, 0.5079], ["O", 0.6904, 0.2849, 0.3193], ["O", 0.8368, 0.877, 0.6527], ["Mg", 0.8669, 0.5957, 0.9525], ["O", 0.7563, 0.2323, 0.5805], ["O", 0.8932, 0.2605, 0.7942], ["O", 0.8185, 0.4409, 0.0283], ["O", 0.4797, 0.6569, 0.737], ["O", 0.0269, 0.5898, 0.9127], ["O", 0.73, 0.1665, 0.0379], ["La", 0.9439, 0.2296, 0.9945], ["La", 0.5855, 0.5229, 0.8312], ["La", 0.41, 0.6106, 0.0899], ["Mg", 0.6038, 0.6677, 0.3469], ["O", 0.4345, 0.0675, 0.0683], ["O", 0.6255, 0.3141, 0.8352], ["O", 0.2711, 0.9849, 0.5997], ["O", 0.8139, 0.8049, 0.3056], ["O", 0.2647, 0.7576, 0.7508], ["O", 0.1891, 0.6799, 0.3593], ["O", 0.1412, 0.3529, 0.3377], ["La", 0.0386, 0.1661, 0.3273], ["La", 0.7766, 0.4062, 0.4548], ["O", 0.0559, 0.9567, 0.304], ["Mg", 0.4197, 0.3484, 0.0052], ["La", 0.8097, 0.6843, 0.6165], ["Mg", 0.4222, 0.9294, 0.5636], ["Mg", 0.3385, 0.6263, 0.407], ["Mg", 0.767, 0.026, 0.9328], ["Mg", 0.9167, 0.2204, 0.6223], ["Mg", 0.2463, 0.9391, 0.7589], ["O", 0.0761, 0.3684, 0.0658], ["O", 0.9347, 0.0274, 0.9713]]}, "run_times": ["r²SCAN and HSE06 on the channel's crystal in our DFT code (8 atoms): 8 s on 16 vCPUs (Intel Xeon).", "melt, quench and vibrations of the glass with PET-MAD, 6 runs (114 atoms): 1,351 to 1,488 s each on 4 vCPUs (Intel Xeon).", "r²SCAN relaxation of the glass in our DFT code, 6 runs (114 atoms): 117 to 315 s each on 16 vCPUs (AMD EPYC, Intel Xeon).", "levels of the glass in our DFT code, once with HSE06 and twice with dielectric-dependent PBE0, 6 runs (114 atoms): 293 to 577 s each on 16 vCPUs (AMD EPYC, Intel Xeon).", "melt and quench of the insulator on the channel with PET-MAD, 10 runs (281 atoms): 624 to 1,552 s each on 16 vCPUs (AMD EPYC, Intel Xeon).", "r²SCAN relaxation of the stack in our DFT code, 10 runs (377 atoms): 259 to 656 s each on 16 vCPUs (Intel Xeon)."]}